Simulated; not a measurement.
{"title": "Selective deposition: binding and first reactions of Ru(cymene)(chd) [(1,3-cyclohexadiene)(p-cymene)ruthenium] on AlN(0001), with NH₂ on three in four of the top Al atoms and NH₃ on the rest", "notation": "A star marks what is bound to the surface. ·H marks a molecule or ligand that has taken up a hydrogen. cymene is p-cymene and chd is 1,3-cyclohexadiene.", "series": [{"series": "Selective deposition: Ru(cymene)(chd) [(1,3-cyclohexadiene)(p-cymene)ruthenium] on each surface", "what_changes": "the surface"}, {"series": "Selective deposition: each precursor on AlN(0001), with NH₂ on three in four of the top Al atoms and NH₃ on the rest", "what_changes": "the precursor"}], "method": {"slab": "The slab was cut from the bulk crystal, with 4 bilayers, and H on three in four of the back's N atoms, which fills its bands. The lowest 2 bilayers and those H are held. The best arrangements from annealing with the learned potential PET-MAD-S were at most 0.01 eV lower in DFT. For this record DFT relaxed all but the 57 held atoms of the slab's 144 (Al₄₈N₆₀H₃₆), in a periodic cell of 10.75 by 10.75 Å at 120° (1.00 nm²) that is 35 Å high.", "dft": "Plane-wave PAW DFT, with a cutoff of 510 eV (around which the plane waves fade out), the Γ point alone, Gaussian smearing of 0.01 eV and a dipole correction. Each gas is one molecule in a box, at the same cutoff. Structures were converged on r²SCAN+rVV10's own forces, to 0.03 eV/Å unless a doubt says otherwise, by our optimiser, in which a learned potential only chooses the next point. Each energy is then a single point with a search for lower electronic states, magnetic ones included. The values in HSE06-D3(BJ), optB88-vdW, rev-vdW-DF2 and ωB97M-V are such single points on r²SCAN+rVV10's structures, and not those methods' own minima or saddles. ωB97M-V was run only where r²SCAN+rVV10 gives the slab a gap of over 1.2 eV in all the states concerned.", "search_for_poses": "Poses of the whole molecule were proposed by the learned potential PET-MAD-S 1.6.0 and another learned potential, from 240 starts and by brief heating. DFT relaxed 7 of the lowest. The bound state is the lowest that stayed whole, of those and of the reactions' own starts, and a lower one may exist.", "search_for_reactions": "The sorts of reaction were chosen by rule, from the molecule's groups and the face's sites. Each was searched with the potential PET-MAD (PET-MAD-S 1.6, learned from r²SCAN without spin), with D3(BJ) added, from many docked starts at a few sites of each kind and from the lowest poses, by climbing from half-made bonds and by driving them. A second search with a learned potential proposed further paths. DFT followed the likeliest paths of the likeliest sorts, going by their tops and by how firmly their products are held. A product is its own path's, where one was joined, and a lower one may lie at another site. A saddle has a negative curvature in DFT, and was followed down on both sides. No barrier was searched for between the gas, the bound state and a path's own start. A lower path, or another reaction altogether, may exist.", "warnings": "The optimiser's points go through the program's interface for dynamics, which can warn of a trajectory's energy whenever the search jumps to an unrelated structure. A real change of electronic state at a given structure shows against its single point, and is then listed as a doubt.", "states": "All of these are r²SCAN+rVV10's, unless a key names another method. An atom's number is its place in the cell, and a bonded neighbour is any atom within about 1.3 times the sum of the covalent radii, which at a saddle can be a mere contact. Energies count from the surface before the step, with any arriving gas far away. An imaginary wavenumber is from DFT's curvature along a direction that the optimiser's model gave, so its size is a lower limit. Atoms' moments are Hirshfeld's. A slab's gap and edges are those of the whole thin slab at its k-points, surface states and underside included, so they aren't the material's own. Where a molecule has no bound empty level, its LUMO is a state of its box. The dipole is the whole cell's, and is positive where its positive end is on top. Lists of vibrations hold the other atoms still, and so can give a smaller imaginary one. Positions are those of the molecule and the atoms that hold it, with the vacuum along +z."}, "known_errors": ["This method's transition states missed our check against measurements: r²SCAN+rVV10 put 18 of 19, mostly of small molecules on silicon and metals, lower against the gas than experiments do, and was off by 0.38 eV on average (76% of their mean size, or 3.7 decades in a rate at 250 °C), and rev-vdW-DF2 by 0.30 eV (59%). A second check judged r²SCAN+rVV10's mean errors by pass marks that we fixed beforehand. Its measurements are mostly of small molecules, and its desorptions mostly of weakly bound ones, near 200 K. The 55 free-energy barriers to desorption from metals were 22% off, mostly too high, which passes, but is no better than guessing one value for all (rev-vdW-DF2 was 30% off, mostly too low, and misses). Without Au and Ag r²SCAN+rVV10's error is 32%, which would miss. The 31 on bare oxides and graphite were 18% off, which passes (rev-vdW-DF2 was 29% off, and misses). The 20 prefactors of desorption were 1.5 decades off, mostly too high, which only just passes, but is no better than guessing one value for all. The 16 free-energy barriers to a first reaction on metals were 26% off, mostly too low, which misses (rev-vdW-DF2 was 26% off, mostly too low, and misses). The 14 free-energy barriers to a layer's decomposition on metals were 51% off, mostly too high, which misses, and is no better than guessing one value for all (rev-vdW-DF2 was 50% off, and misses). The worst was four times too high, in a perfect layer that left its fragments no free site, and 3 more layers gave no value. The 10 chances that a precursor reacts at a collision were 4.2 decades off, too high in 8, which misses, and is no better than guessing one value for all (rev-vdW-DF2 was 4.0 decades off, too high in 8, and misses). About half of those references are our estimates from the dose that saturates a face, whereas the calculation is for its best site. The 12 chances that H₂ or CH₄ reacts at a collision with a metal were 1.6 decades off, too high in 12, which passes (rev-vdW-DF2 was 1.0 decades off, too high in 10, and passes). The 43 full layers' densities were 27% off, which misses. On metals the outcome was right for 42 of 43 molecules that react on heating, and 18 of 27 that leave whole, which misses. Another 5 of its slowest cases hadn't ended. No rate was checked for a precursor of Mo, Ru or Hf, on a native oxide, or for any precursor on a layer.", "In r²SCAN+rVV10, 39 bound states moved by 0.02 eV on average (1% of the binding), and by 0.2 eV at most. The tops of 34 fastest reactions moved by 0.11 eV (11% of the barrier): four were lower by 0.1 to 0.5 eV, and three were higher, the worst by 0.8 and 1.2 eV. Once a slower reaction's top fell by 0.5 eV, which made it the fastest. Both searches share their potentials and their rules for sites, so they can miss the same path.", "Outside the rates, energies are electronic ones, extrapolated to no smearing, with no zero-point, thermal or entropy terms and no spin–orbit coupling. They hold for this slab and coverage, and the slab's size wasn't varied for this case.", "The face is one ideal slab, without steps, defects or impurities other than any that its description names, and it carries one such molecule in each cell.", "These are calculated steps on ideal slabs, and no forecast of whether or where a film grows, even where the methods agree. A rule that we built on such steps called 22 of 50 published cases of selective deposition rightly (44%), where always saying “no selectivity” gets 25."], "doubts": ["Some of these results are doubtful; see the notes after them."], "binding": {"value": {"quantity": "adsorption energy, which is negative where it binds. With its sign turned it's the barrier to desorption, if none lies in the way of adsorption", "eV": {"r²SCAN+rVV10": -0.88, "HSE06-D3(BJ)": -0.95, "optB88-vdW": -1.13, "rev-vdW-DF2": -0.78, "ωB97M-V": -1.02}, "agreement": "The slab's 5 methods with dispersion agree on the sign, and span 0.35 eV, or 40% of r²SCAN+rVV10's value."}, "relaxed_poses_above_the_lowest_in_r²SCAN+rVV10_eV": "0.00, 0.03, 0.04, 0.06, 0.08, 0.09, 1.27. These are the relaxations' own energies, before any search for a lower magnetic state.", "held_by": "no bond or hydrogen bond, going by distances", "shortest_distances_Å": {"its H to the face's H": 2.1}, "states": {"the surface alone": {"bonded_neighbours_Å": {"H132": "N129 1.03", "N139": "H141 1.01, H140 1.02, Al95 1.86"}, "bader_charges_e": {"H132": 0.45, "N139": -1.53}, "gap_eV": {"r²SCAN+rVV10": 2.89, "HSE06-D3(BJ)": 3.47}, "band_edges_from_the_vacuum_eV": {"r²SCAN+rVV10": {"highest_filled": -5.23, "lowest_empty": -2.34}, "HSE06-D3(BJ)": {"highest_filled": -5.87, "lowest_empty": -2.4}}, "dipole_e_Å": -0.85}, "the free molecule": {"bonded_neighbours_Å": {"Ru145": "10 C at 2.12 to 2.25", "H163": "C150 1.08", "H164": "C151 1.08"}, "bader_charges_e": {"Ru145": 0.67, "H163": 0.04, "H164": 0.03}, "homo_lumo_gap_eV": {"r²SCAN+rVV10": 3.69, "HSE06-D3(BJ)": 4.35}}, "the bound molecule": {"bonded_neighbours_Å": {"H132": "N129 1.03", "N139": "H141 1.01, H140 1.02, Al95 1.87", "Ru145": "10 C at 2.12 to 2.26", "H163": "C150 1.08", "H164": "C151 1.08"}, "bader_charges_e": {"H132": 0.44, "N139": -1.53, "Ru145": 0.68, "H163": 0.06, "H164": 0.04, "sum over the atoms from the gas": -0.02}, "gap_eV": {"r²SCAN+rVV10": 2.05, "HSE06-D3(BJ)": 2.39}, "dipole_e_Å": -0.86}}, "vibrations": {"method": "r²SCAN+rVV10, harmonic, with imaginary wavenumbers written as negative", "moving_atoms": "C16H22Ru", "zero_point_energy_less_the_reactants_eV": 0.0, "wavenumbers_per_cm": [3163, 3161, 3152, 3148, 3148, 3130, 3108, 3097, 3094, 3090, 3088, 3085, 3074, 3073, 3040, 3014, 3010, 3005, 3004, 2999, 2970, 2933, 1547, 1519, 1504, 1495, 1492, 1487, 1478, 1474, 1473, 1471, 1470, 1441, 1438, 1411, 1409, 1400, 1394, 1391, 1375, 1346, 1337, 1323, 1323, 1301, 1274, 1247, 1226, 1214, 1187, 1170, 1159, 1142, 1120, 1114, 1102, 1070, 1065, 1044, 1041, 1024, 1015, 1007, 990, 961, 938, 930, 924, 913, 901, 895, 892, 875, 860, 850, 842, 832, 816, 803, 693, 688, 647, 645, 584, 564, 533, 526, 473, 447, 434, 419, 408, 391, 382, 356, 339, 299, 276, 263, 232, 223, 193, 177, 159, 143, 121, 105, 80, 62, 49, 43, 38, 29, 17, 13, 11]}}, "reactions": [{"sort": "addition of the face's N–H to its chd ligand and its Ru", "equation": "N–H* + Ru(cymene)(chd) → N–Ru(cymene)(chd·H)*", "reacting_bonds": {"where_the_path's_search_began": "at an NH₂ bonded to one Al, with the proton of a neighbour, an NH₃ bonded to one Al", "bonds_to_form": ["H123–C172", "Ru145–N133"], "bonds_to_break": ["N122–H123"], "pairs_that_the_search_drew_together": ["H135–N122"], "bonds_free_to_break_or_stay": ["Ru145–C172", "N133–H135"]}, "outcome": "Three saddles were found on the path. The product has a lower form, which DFT relaxed from another start, and the way to it wasn't calculated. The reaction energy is that form's.", "doubts": ["Some of these results are doubtful; see the notes after them."], "values": [{"quantity": "barrier, from the bound molecule to the highest saddle", "eV": {"r²SCAN+rVV10": 2.23, "HSE06-D3(BJ)": 2.36, "optB88-vdW": 2.22, "rev-vdW-DF2": 2.3}, "agreement": "The slab's 4 methods with dispersion span 0.14 eV, or 6% of r²SCAN+rVV10's value."}, {"quantity": "energy of the highest saddle, from the reactants apart", "eV": {"r²SCAN+rVV10": 1.35, "HSE06-D3(BJ)": 1.42, "optB88-vdW": 1.09, "rev-vdW-DF2": 1.52}, "agreement": "The slab's 4 methods with dispersion agree on the sign, and span 0.43 eV, or 32% of r²SCAN+rVV10's value."}, {"quantity": "reaction energy with all the products on the surface, from the reactants apart", "eV": {"r²SCAN+rVV10": 0.28, "HSE06-D3(BJ)": 0.3, "optB88-vdW": -0.01, "rev-vdW-DF2": 0.52}, "agreement": "The slab's 4 methods with dispersion lie on both sides of zero, and span 0.53 eV, or 189% of r²SCAN+rVV10's value."}], "notes": ["Where two minima follow each other on the path, the saddle between them wasn't located. They can differ in conformation or in bonding."], "states": [{"state": "the path's start", "is": "a minimum", "energy_eV": -0.75, "lengths_Å": {"H123–C172": 3.17, "Ru145–N133": 4.56, "N122–H123": 1.04, "H135–N122": 3.51, "Ru145–C172": 2.16, "N133–H135": 1.02}, "bonded_neighbours_Å": {"N122": "H125 1.02, H124 1.03, H123 1.04, Al90 1.94", "H123": "N122 1.04", "N133": "H134 1.01, H135 1.02, Al93 1.86", "H135": "N133 1.02", "Ru145": "10 C at 2.13 to 2.25", "C172": "H180 1.09, C173 1.43, C171 1.52, Ru145 2.16"}, "bader_charges_e": {"N122": -1.41, "H123": 0.47, "N133": -1.53, "H135": 0.36, "Ru145": 0.68, "C172": -0.11, "sum over the atoms from the gas": -0.02}, "gap_eV": {"r²SCAN+rVV10": 1.84, "HSE06-D3(BJ)": 2.18}, "dipole_e_Å": -0.95}, {"state": "intermediate 1", "is": "a minimum", "energy_eV": 0.74, "lengths_Å": {"H123–C172": 3.17, "Ru145–N133": 4.53, "N122–H123": 1.04, "H135–N122": 3.55, "Ru145–C172": 2.15, "N133–H135": 1.02}, "other_bonds_since_the_reactants": "Ru145–C149 and Ru145–C150 parted"}, {"state": "saddle 1", "is": "a saddle", "energy_eV": 0.81, "lengths_Å": {"H123–C172": 3.13, "Ru145–N133": 4.33, "N122–H123": 1.04, "H135–N122": 3.54, "Ru145–C172": 2.09, "N133–H135": 1.02}, "angles_deg": {"N122–H123–C172": 107, "Ru145–C172–H123": 121, "C172–Ru145–N133": 61, "H135–N133–Ru145": 85}, "imaginary_wavenumber_per_cm": 34, "bonded_neighbours_Å": {"N122": "H125 1.02, H124 1.03, H123 1.04, Al90 1.94", "H123": "N122 1.04", "N133": "H134 1.01, H135 1.02, Al93 1.86", "H135": "N133 1.02", "Ru145": "C175 2.07, C172 2.09, C174 2.10, C173 2.10, C154 2.13, C155 2.28, C152 2.48", "C172": "H180 1.09, C173 1.44, C171 1.51, Ru145 2.09"}, "bader_charges_e": {"N122": -1.41, "H123": 0.47, "N133": -1.53, "H135": 0.36, "Ru145": 0.57, "C172": -0.09, "sum over the atoms from the gas": -0.02}, "gap_eV": {"r²SCAN+rVV10": 1.35, "HSE06-D3(BJ)": 1.95}, "dipole_e_Å": -0.98, "other_bonds_since_the_reactants": "Ru145–C149, Ru145–C150 and Ru145–C151 parted"}, {"state": "intermediate 2", "is": "a minimum", "energy_eV": 0.77, "lengths_Å": {"H123–C172": 3.14, "Ru145–N133": 4.25, "N122–H123": 1.04, "H135–N122": 3.54, "Ru145–C172": 2.08, "N133–H135": 1.02}, "other_bonds_since_the_reactants": "Ru145–C149, Ru145–C150 and Ru145–C151 parted"}, {"state": "saddle 2", "is": "a saddle", "energy_eV": 0.99, "lengths_Å": {"H123–C172": 2.96, "Ru145–N133": 3.28, "N122–H123": 1.03, "H135–N122": 3.57, "Ru145–C172": 2.17, "N133–H135": 1.02}, "angles_deg": {"N122–H123–C172": 93, "Ru145–C172–H123": 77, "C172–Ru145–N133": 98, "H135–N133–Ru145": 84}, "imaginary_wavenumber_per_cm": 78, "bonded_neighbours_Å": {"N122": "H125 1.02, H123 1.03, H124 1.03, Al90 1.93", "H123": "N122 1.03", "N133": "H134 1.02, H135 1.02, Al93 1.88", "H135": "N133 1.02", "Ru145": "C174 2.05, C175 2.07, C173 2.09, C172 2.17, C154 2.18, C155 2.42", "C172": "H180 1.09, C173 1.42, C171 1.52, Ru145 2.17"}, "bader_charges_e": {"N122": -1.4, "H123": 0.46, "N133": -1.53, "H135": 0.37, "Ru145": 0.52, "C172": -0.12, "sum over the atoms from the gas": -0.04}, "gap_eV": {"r²SCAN+rVV10": 0.73, "HSE06-D3(BJ)": 1.29}, "dipole_e_Å": -1.14, "other_bonds_since_the_reactants": "Ru145–C149, Ru145–C150, Ru145–C151 and Ru145–C152 parted"}, {"state": "intermediate 3", "is": "a minimum", "energy_eV": 0.44, "lengths_Å": {"H123–C172": 2.49, "Ru145–N133": 2.42, "N122–H123": 1.03, "H135–N122": 3.84, "Ru145–C172": 2.2, "N133–H135": 1.03}, "other_bonds_since_the_reactants": "Ru145–C149, Ru145–C150, Ru145–C151 and Ru145–C152 parted"}, {"state": "intermediate 4", "is": "a minimum", "energy_eV": 0.67, "lengths_Å": {"H123–C172": 2.23, "Ru145–N133": 2.37, "N122–H123": 1.03, "H135–N122": 2.47, "Ru145–C172": 2.21, "N133–H135": 1.02}, "other_bonds_since_the_reactants": "Ru145–C149, Ru145–C150, Ru145–C151 and Ru145–C152 parted"}, {"state": "saddle 3", "is": "a saddle", "energy_eV": 1.35, "lengths_Å": {"H123–C172": 1.47, "Ru145–N133": 2.25, "N122–H123": 1.5, "H135–N122": 2.16, "Ru145–C172": 2.25, "N133–H135": 1.02}, "angles_deg": {"N122–H123–C172": 135, "Ru145–C172–H123": 62, "C172–Ru145–N133": 111, "H135–N133–Ru145": 85}, "imaginary_wavenumber_per_cm": 1122, "bonded_neighbours_Å": {"N122": "H125 1.02, H124 1.03, Al90 1.89", "H123": "none", "N133": "H135 1.02, H134 1.04, Al93 1.95, Ru145 2.25", "H135": "N133 1.02", "C172": "H180 1.09, C173 1.46, C171 1.53, Ru145 2.25"}, "bader_charges_e": {"N122": -1.45, "H123": 0.24, "N133": -1.51, "H135": 0.38, "Ru145": 0.72, "C172": -0.16, "sum over the atoms from the gas": 0.27}, "gap_eV": {"r²SCAN+rVV10": 1.87, "HSE06-D3(BJ)": 2.39}, "dipole_e_Å": -0.87, "other_bonds_since_the_reactants": "Ru145–C149, Ru145–C150, Ru145–C151 and Ru145–C152 parted"}, {"state": "the path's end", "is": "a minimum", "energy_eV": 1.08, "lengths_Å": {"H123–C172": 1.18, "Ru145–N133": 2.23, "N122–H123": 2.16, "H135–N122": 1.98, "Ru145–C172": 2.36, "N133–H135": 1.04}, "bonded_neighbours_Å": {"N122": "H125 1.01, H124 1.02, Al90 1.85", "H123": "C172 1.18, Ru145 1.90", "N133": "H134 1.04, H135 1.04, Al93 1.99, Ru145 2.23", "H135": "N133 1.04", "Ru145": "H123 1.90, C173 2.07, C175 2.10, C174 2.12, C154 2.19, C155 2.20, C172 2.36, N133 2.23", "C172": "H180 1.09, H123 1.18, C173 1.48, C171 1.53, Ru145 2.36"}, "bader_charges_e": {"N122": -1.52, "H123": 0.01, "N133": -1.53, "H135": 0.42, "Ru145": 0.78, "C172": -0.02, "sum over the atoms from the gas": 0.61}, "gap_eV": {"r²SCAN+rVV10": 2.25, "HSE06-D3(BJ)": 3.11}, "dipole_e_Å": -0.58, "other_bonds_since_the_reactants": "H123–Ru145 formed, and Ru145–C149, Ru145–C150, Ru145–C151 and Ru145–C152 parted"}, {"state": "the settled product", "bonded_neighbours_Å": {"N122": "H125 1.02, H124 1.02, Al90 1.93, Ru145 2.20", "H123": "C172 1.09", "N133": "H134 1.02, H135 1.02, Al93 1.88, Ru145 2.25", "H135": "N133 1.02", "Ru145": "C174 2.07, C175 2.21, C173 2.21, C154 2.34, C155 2.34, N122 2.20, N133 2.25, N110 2.30", "C172": "H123 1.09, H180 1.10, C173 1.52, C171 1.53"}, "bader_charges_e": {"N122": -1.39, "H123": -0.07, "N133": -1.45, "H135": 0.38, "Ru145": 0.94, "C172": 0.06}, "gap_eV": {"r²SCAN+rVV10": 1.2, "HSE06-D3(BJ)": 1.94}, "dipole_e_Å": -1.12}], "vibrations_at_its_top": {"method": "r²SCAN+rVV10, harmonic, with imaginary wavenumbers written as negative", "moving_atoms": "C16H27N2Ru", "zero_point_energy_less_the_reactants_eV": -0.12, "wavenumbers_per_cm": [3499, 3383, 3207, 3200, 3165, 3137, 3135, 3131, 3121, 3117, 3097, 3093, 3090, 3086, 3084, 3081, 3076, 3070, 3044, 3028, 3016, 3014, 3004, 2994, 2975, 2965, 1624, 1595, 1592, 1564, 1504, 1494, 1491, 1486, 1479, 1475, 1472, 1469, 1464, 1448, 1443, 1422, 1413, 1401, 1395, 1388, 1377, 1374, 1353, 1343, 1335, 1331, 1320, 1316, 1286, 1231, 1218, 1207, 1199, 1174, 1154, 1136, 1130, 1124, 1106, 1095, 1078, 1068, 1059, 1051, 1047, 1041, 1037, 1007, 991, 990, 971, 967, 944, 929, 924, 916, 909, 901, 885, 869, 861, 848, 830, 819, 809, 769, 732, 699, 637, 633, 605, 592, 587, 560, 530, 523, 509, 489, 482, 451, 442, 435, 422, 411, 369, 361, 321, 317, 301, 287, 286, 276, 258, 254, 239, 221, 206, 176, 153, 137, 129, 112, 103, 96, 89, 76, 72, 53, 44, 37, 28, -1124]}, "positions_Å": {"saddle 3": "Al90 4.49 1.54 15.05; Al93 7.16 -0.02 15.10; N122 4.49 1.56 16.94; H123 4.98 0.89 18.19; H124 4.53 2.56 17.19; H125 3.53 1.29 17.15; N133 7.15 0.17 17.04; H134 8.11 0.53 17.14; H135 6.58 1.02 16.99; Ru145 6.58 0.15 19.22; C146 11.41 1.49 20.32; C147 10.01 1.67 20.91; C148 10.10 2.38 22.25; C149 9.29 0.34 20.95; C150 9.20 -0.45 22.07; C151 8.59 -1.73 22.02; C152 8.05 -2.21 20.86; C153 7.42 -3.57 20.76; C154 8.11 -1.41 19.68; C155 8.76 -0.15 19.72; H156 12.03 0.90 20.99; H157 11.90 2.46 20.16; H158 11.37 0.96 19.36; H159 9.44 2.31 20.22; H160 10.74 1.84 22.95; H161 10.53 3.38 22.12; H162 9.11 2.50 22.72; H163 9.61 -0.10 23.02; H164 8.57 -2.33 22.92; H165 6.37 -3.50 20.48; H166 7.48 -4.11 21.71; H167 7.91 -4.18 19.99; H168 7.95 -1.93 18.74; H169 9.12 0.34 18.82; C170 5.40 2.66 20.31; C171 4.08 1.97 19.99; C172 4.38 0.55 19.49; C173 5.03 -0.29 20.49; C174 6.04 0.36 21.25; C175 6.43 1.63 20.72; H176 5.27 3.40 21.11; H177 5.76 3.21 19.44; H178 3.45 1.90 20.88; H179 3.52 2.54 19.24; H180 3.55 0.06 18.99; H181 4.72 -1.31 20.69; H182 6.61 -0.17 22.00; H183 7.36 2.04 21.10", "the settled product": "Al90 4.51 1.54 15.12; Al93 7.15 0.01 15.04; N122 4.58 1.44 17.05; H123 2.70 1.94 18.74; H124 4.76 2.40 17.35; H125 3.61 1.30 17.32; N133 7.11 -0.05 16.92; H134 7.39 -1.01 17.08; H135 7.92 0.48 17.26; Ru145 5.50 0.06 18.49; C146 10.21 -1.35 20.46; C147 9.13 -0.28 20.68; C148 9.50 0.60 21.87; C149 7.76 -0.93 20.80; C150 7.20 -1.32 21.98; C151 5.97 -2.03 22.01; C152 5.30 -2.35 20.86; C153 4.05 -3.19 20.85; C154 5.86 -1.96 19.60; C155 7.10 -1.26 19.57; H156 10.34 -1.95 21.36; H157 11.17 -0.88 20.22; H158 9.95 -2.03 19.64; H159 9.09 0.35 19.78; H160 9.62 0.01 22.78; H161 10.44 1.11 21.68; H162 8.73 1.36 22.05; H163 7.69 -1.10 22.92; H164 5.56 -2.35 22.97; H165 4.23 -4.14 20.35; H166 3.25 -2.69 20.31; H167 3.70 -3.40 21.86; H168 5.60 -2.63 18.79; H169 7.76 -1.38 18.73; C170 5.27 3.06 19.70; C171 3.83 3.01 20.23; C172 3.06 1.77 19.76; C173 3.88 0.51 19.92; C174 5.19 0.68 20.44; C175 5.97 1.72 19.87; H176 5.83 3.81 20.27; H177 5.25 3.44 18.68; H178 3.87 2.97 21.32; H179 3.30 3.93 19.96; H180 2.14 1.68 20.36; H181 3.33 -0.35 20.30; H182 5.59 0.02 21.19; H183 7.01 1.78 20.20"}, "notes_on_the_results": {"doubts": ["A neighbouring proton served, and at the path's end its group hasn't got the reacting group's own in return.", "Intermediate 1 lies 1.48 eV above the path's start. No path up to it was converged, so a higher saddle may lie there.", "In saddle 3 the molecule comes within 2.4 Å of its periodic image, so the values are those of a crowded layer."]}}, {"sort": "addition of the face's N–H to its cymene ligand and its Ru", "equation": "N–H* + Ru(cymene)(chd) → N–Ru(chd)(cymene·H)*", "reacting_bonds": {"where_the_path's_search_began": "at an NH₂ bonded to one Al, with that group's own hydrogen", "bonds_to_form": ["H134–C150", "Ru145–N133"], "bonds_to_break": ["N133–H134"], "bonds_free_to_break_or_stay": ["Ru145–C150"]}, "outcome": "5 saddles were found on the path.", "doubts": ["Some of these results are doubtful; see the notes after them."], "values": [{"quantity": "barrier, from the bound molecule to the highest saddle", "eV": {"r²SCAN+rVV10": 2.66, "HSE06-D3(BJ)": 2.88, "optB88-vdW": 2.51, "rev-vdW-DF2": 2.6}, "agreement": "The slab's 4 methods with dispersion span 0.37 eV, or 14% of r²SCAN+rVV10's value."}, {"quantity": "energy of the highest saddle, from the reactants apart", "eV": {"r²SCAN+rVV10": 1.78, "HSE06-D3(BJ)": 1.93, "optB88-vdW": 1.38, "rev-vdW-DF2": 1.82}, "agreement": "The slab's 4 methods with dispersion agree on the sign, and span 0.55 eV, or 31% of r²SCAN+rVV10's value."}, {"quantity": "reaction energy with all the products on the surface, from the reactants apart", "eV": {"r²SCAN+rVV10": 1.34, "HSE06-D3(BJ)": 1.47, "optB88-vdW": 0.93, "rev-vdW-DF2": 1.43}, "agreement": "The slab's 4 methods with dispersion agree on the sign, and span 0.54 eV, or 40% of r²SCAN+rVV10's value."}], "notes": ["Where two minima follow each other on the path, the saddle between them wasn't located. They can differ in conformation or in bonding."], "states": [{"state": "saddle 5", "is": "a saddle", "energy_eV": 1.78, "lengths_Å": {"H134–C150": 1.67, "Ru145–N133": 2.07, "N133–H134": 2.64, "Ru145–C150": 2.33}, "angles_deg": {"N133–H134–C150": 94, "Ru145–C150–H134": 43, "H134–N133–Ru145": 37, "C150–Ru145–N133": 94}, "imaginary_wavenumber_per_cm": 609, "bonded_neighbours_Å": {"N133": "H135 1.03, Al93 1.95, Ru145 2.07", "H134": "Ru145 1.58", "Ru145": "H134 1.58, N133 2.07, C174 2.15, C172 2.18, C173 2.19, C151 2.21, C175 2.25, C150 2.33", "C150": "H163 1.09, C151 1.44, C149 1.45, Ru145 2.33"}, "bader_charges_e": {"N133": -1.52, "H134": -0.01, "Ru145": 0.78, "C150": -0.09, "sum over the atoms from the gas": 0.42}, "gap_eV": {"r²SCAN+rVV10": 1.62, "HSE06-D3(BJ)": 2.56}, "dipole_e_Å": -0.73, "other_bonds_since_the_reactants": "Ru145–C149, Ru145–C152, Ru145–C154 and Ru145–C155 parted"}, {"state": "the path's end", "is": "a minimum", "energy_eV": 1.34, "lengths_Å": {"H134–C150": 1.1, "Ru145–N133": 2.02, "N133–H134": 3.09, "Ru145–C150": 2.82}, "bonded_neighbours_Å": {"N133": "H135 1.04, Al93 1.93, Ru145 2.02", "H134": "C150 1.10", "C150": "H134 1.10, H163 1.11, C149 1.50, C151 1.52"}, "bader_charges_e": {"N133": -1.58, "H134": -0.01, "Ru145": 0.82, "C150": 0.01, "sum over the atoms from the gas": 0.44}, "gap_eV": {"r²SCAN+rVV10": 2.0, "HSE06-D3(BJ)": 2.49}, "dipole_e_Å": -0.84, "other_bonds_since_the_reactants": "Ru145–C149, Ru145–C152, Ru145–C154 and Ru145–C155 parted"}], "notes_on_the_results": {"doubts": ["Its path passes through a reacted state 0.6 eV below its product in r²SCAN+rVV10, in which the new bonds aren't yet those of the equation. The reaction may stop there, and that earlier step has no rate of its own here.", "In saddle 5 the molecule comes within 2.1 Å of its periodic image, so the values are those of a crowded layer."]}}, {"sort": "loss of its chd to the gas", "equation": "Ru(cymene)(chd) → Ru(cymene)* + chd", "outcome": "DFT joined no sound path from the reactants to the product. Nor did it find a saddle near the proposed top.", "doubts": ["Some of these results are doubtful; see the notes after them."], "values": [{"quantity": "barrier, from the bound molecule to the constrained top", "eV": {"HSE06-D3(BJ)": 3.12, "optB88-vdW": 2.78, "rev-vdW-DF2": 2.8}}, {"quantity": "energy of the constrained top, from the reactants apart", "eV": {"HSE06-D3(BJ)": 2.17, "optB88-vdW": 1.65, "rev-vdW-DF2": 2.02}}, {"quantity": "reaction energy with the by-product in the gas, from the reactants apart", "eV": {"r²SCAN+rVV10": 2.02, "HSE06-D3(BJ)": 1.97, "optB88-vdW": 1.67, "rev-vdW-DF2": 1.93}, "agreement": "The slab's 4 methods with dispersion agree on the sign, and span 0.35 eV, or 17% of r²SCAN+rVV10's value."}], "notes": ["HSE06-D3(BJ)'s values are less sure, since the program warned of the surface after the step and the constrained top (gap may close, unstable filling)."], "states": [{"state": "the constrained top", "lengths_Å": {"Ru145–N122": 2.08, "Ru145–C172": 2.18, "Ru145–C173": 2.15, "Ru145–C174": 2.66, "Ru145–C175": 3.19}, "bonded_neighbours_Å": {"N122": "H125 1.02, H123 1.03, H124 1.03, Ru145 2.08", "Ru145": "N122 2.08, 8 C at 2.15 to 2.30", "C172": "H180 1.09, C173 1.44, C171 1.51, Ru145 2.18", "C173": "H181 1.08, C174 1.42, C172 1.44, Ru145 2.15", "C174": "H182 1.09, C175 1.34, C173 1.42", "C175": "H183 1.09, C174 1.34, C170 1.50"}, "bader_charges_e": {"N122": -1.12, "Ru145": 0.73, "C172": -0.13, "C173": -0.15, "C174": -0.04, "C175": -0.06}, "moments_muB": {"cell": 0.0}, "gap_eV": {"r²SCAN+rVV10": 0.01, "HSE06-D3(BJ)": 0.02}, "dipole_e_Å": -0.99}, {"state": "the surface after the step", "is": "a minimum", "lengths_Å": {"Ru145–N139": 2.18}, "bonded_neighbours_Å": {"N139": "H140 1.01, H141 1.03, Al95 1.90, Ru145 2.18", "Ru145": "C155 2.17, C151 2.18, C152 2.18, C154 2.22, C149 2.23, C150 2.32, N139 2.18, N126 2.23"}, "bader_charges_e": {"N139": -1.44, "Ru145": 0.57}, "moments_muB": {"cell": 0.0, "Ru145": 0.22}, "gap_eV": {"r²SCAN+rVV10": 0.01, "HSE06-D3(BJ)": 0.01}, "dipole_e_Å": -0.25, "other_bonds_since_the_reactants": "N126–Ru145 formed"}], "notes_on_the_results": {"doubts": ["Its top is no saddle, but a structure on the way that stands in for one, so it's rough.", "In the surface after the step the molecule comes within 2.8 Å of its periodic image, so the values are those of a crowded layer."]}}], "rates": {"about": "Rates are by transition-state theory, from each named method's energies on r²SCAN+rVV10's structures, with a value for each temperature. The spread is the range of the methods' logarithms. rev-vdW-DF2 and optB88-vdW are close kin, so their agreement shows little. Gases are ideal, with their translation, rigid rotation, symmetry number and spin. Calculated vibrations are r²SCAN+rVV10's harmonic ones, of the whole molecule and of the surface's light atoms that it engages. A small imaginary one counts as real, and any under 50 cm⁻¹ is raised to that. Estimated vibrations come from a rule of ours, which turns a gas's rigid motions into soft vibrations and is fitted to calculated ones, so their prefactors are only typical ones. On 919 calculated states, most of them outside that fit, it misses the free energy's thermal part by 12% on average (about 13-fold in a rate at 280 °C), and by far more with bulky ligands, so it's shifted to match a like calculated state where there is one. Every site is taken to cover 0.2 nm², to match the calculated one, to ignore its neighbours and to trap each molecule that strikes it while it's empty. Desorption follows from that by detailed balance. “At once” marks a constant over kT/h, about 10¹³ s⁻¹, where this theory fails and no spread is given. A reaction's rate is how fast an unreacted site is converted for good, if that were its only reaction. A product can fall back until its by-product leaves, or until a further step uses it up, which is assumed to take a second. Only the time that a site spends unreacted is counted, so a rate can exceed that step's. The rate includes the wait for a molecule, so it can't exceed the collisions, and methods that all reach that limit may still differ on the barrier. Tunnelling, other conformers and a weakly bound molecule's free gliding are left out, so the spread isn't the whole error. These are single steps on an ideal face, and not rates of growth.", "celsius": [150, 250, 350, 450], "gas_pressure_Pa": 10, "log10_collisions_with_a_site_per_second": [4.2, 4.1, 4.1, 4.0], "the_whole_molecule": {"vibrations": "calculated", "entropy_of_adsorption_J_per_mol_K_at_250_C_and_1_bar": -191, "desorption": {"log10_prefactor_per_second_at_250_C": 17.9, "arrhenius_activation_energy_eV_at_250_C": {"r²SCAN+rVV10": 0.78, "rev-vdW-DF2": 0.68, "optB88-vdW": 1.03, "HSE06-D3(BJ)": 0.85, "ωB97M-V": 0.92}, "log10_rate_constant_per_second": {"r²SCAN+rVV10": [8.6, 10.4, 11.6, 12.4], "rev-vdW-DF2": [9.8, 11.3, 12.4, 13.1], "optB88-vdW": [5.6, 8.0, 9.5, 10.6], "HSE06-D3(BJ)": [7.7, 9.7, 11.0, 11.9], "ωB97M-V": [6.9, 9.0, 10.4, 11.4], "spread": [4.2, 3.3, 2.9, 2.5]}}, "log10_share_of_sites_taken_if_it_did_not_react": {"r²SCAN+rVV10": [-4.4, -6.3, -7.5, -8.4], "rev-vdW-DF2": [-5.6, -7.2, -8.3, -9.1], "optB88-vdW": [-1.4, -3.8, -5.5, -6.6], "HSE06-D3(BJ)": [-3.6, -5.6, -6.9, -7.9], "ωB97M-V": [-2.7, -4.9, -6.3, -7.4], "spread": [4.2, 3.4, 2.8, 2.5]}}, "reactions": [{"equation": "N–H* + Ru(cymene)(chd) → N–Ru(cymene)(chd·H)*", "note": "By r²SCAN+rVV10 at 150 °C its product mostly falls back, so its rate rests on the assumed further step, and would be higher if that is quicker.", "vibrations": "calculated", "over_its_transition_state_from_the_bound_molecule": {"log10_prefactor_per_second_at_250_C": 11.9, "arrhenius_activation_energy_eV_at_250_C": {"rev-vdW-DF2": 2.18, "HSE06-D3(BJ)": 2.25}, "log10_rate_constant_per_second": {"r²SCAN+rVV10": [-13.2, -8.4, -5.2, -2.8], "rev-vdW-DF2": [-14.1, -9.1, -5.7, -3.3], "optB88-vdW": [-13.2, -8.4, -5.1, -2.8], "HSE06-D3(BJ)": [-14.8, -9.7, -6.3, -3.7], "spread": [1.6, 1.3, 1.2, 0.9]}}, "log10_reverse_rate_constant_per_second": {"r²SCAN+rVV10": [2.9, 5.0, 6.4, 7.4], "rev-vdW-DF2": [3.8, 5.7, 7.0, 7.9], "optB88-vdW": [2.5, 4.7, 6.1, 7.2], "HSE06-D3(BJ)": [2.4, 4.5, 6.0, 7.1], "spread": [1.4, 1.2, 1.0, 0.8]}, "log10_rate_of_first_reaching_its_product_per_site_per_second": {"r²SCAN+rVV10": [-17.7, -14.7, -12.7, -11.2], "rev-vdW-DF2": [-19.7, -14.0, -12.3], "optB88-vdW": [-14.6, -12.2, -10.6, -9.4], "HSE06-D3(BJ)": [-18.4, -15.3, -13.2, -11.6]}, "log10_rate_per_site_per_second_if_it_were_the_only_reaction": {"r²SCAN+rVV10": [-20.6, -19.7, -19.0, -18.6], "rev-vdW-DF2": [-23.5, -22.0, -21.0, -20.3], "optB88-vdW": [-17.1, -16.9, -16.7, -16.5], "HSE06-D3(BJ)": [-20.8, -19.8, -18.7]}}, {"equation": "N–H* + Ru(cymene)(chd) → N–Ru(chd)(cymene·H)*", "note": "By r²SCAN+rVV10 at 150 °C its product mostly falls back, so its rate rests on the assumed further step, and would be higher if that is quicker.", "vibrations": "calculated and estimated", "over_its_transition_state_from_the_bound_molecule": {"log10_prefactor_per_second_at_250_C": 11.9, "log10_rate_constant_per_second": {"r²SCAN+rVV10": [-18.4, -12.6, -8.7, -5.8], "rev-vdW-DF2": [-17.7, -12.0, -8.2, -5.4], "optB88-vdW": [-16.5, -11.1, -7.4, -4.7], "HSE06-D3(BJ)": [-14.7, -10.4, -7.3]}}, "log10_rate_per_site_per_second_if_it_were_the_only_reaction": {"r²SCAN+rVV10": [-33.2, -29.9, -27.6, -26.0], "rev-vdW-DF2": [-34.3, -30.7, -28.3, -26.6], "optB88-vdW": [-28.4, -26.0, -24.3, -23.1], "HSE06-D3(BJ)": [-34.7, -31.1, -28.6, -26.8], "spread": [6.3, 5.1, 4.3, 3.7]}}, {"equation": "Ru(cymene)(chd) → Ru(cymene)* + chd", "note": "A constrained structure stands in for its transition state, so its rate is rough.", "vibrations": "calculated and estimated", "over_its_transition_state_from_the_bound_molecule": {"log10_prefactor_per_second_at_250_C": 11.9, "arrhenius_activation_energy_eV_at_250_C": {"r²SCAN+rVV10": 2.92, "rev-vdW-DF2": 2.73, "optB88-vdW": 2.71, "HSE06-D3(BJ)": 3.06}, "log10_rate_constant_per_second": {"rev-vdW-DF2": [-20.6, -14.4, -10.2, -7.1], "optB88-vdW": [-20.4, -14.2, -10.0, -7.0], "HSE06-D3(BJ)": [-24.5, -17.6, -12.8, -9.4]}}, "log10_chance_that_a_colliding_molecule_reacts_before_it_leaves": {"rev-vdW-DF2": [-30.4, -25.8, -22.6, -20.2], "optB88-vdW": [-26.0, -22.2, -19.6, -17.6], "HSE06-D3(BJ)": [-32.3, -27.3, -23.8, -21.3]}, "log10_rate_per_site_per_second_if_it_were_the_only_reaction": {"rev-vdW-DF2": [-26.3, -21.6, -18.5, -16.2], "optB88-vdW": [-21.8, -18.1, -15.5, -13.6], "HSE06-D3(BJ)": [-28.1, -23.1, -19.7, -17.3]}}]}, "notes_on_the_results": {"doubts": ["The slab is undoped, so the field of the crystal's spontaneous polarisation isn't screened by carriers. Its lowest empty level lies at its back, which narrows its gap and can take an adsorbate's electron.", "The bound molecule comes within 2.9 Å of its periodic image, so its energy includes that contact."]}, "run_times": ["placing of the adsorbate's starts, by geometry alone: 11 s on 4 vCPUs (Intel Xeon).", "relaxations with a learned potential, and not DFT, 2 runs (183 atoms): 2 to 42 s each on one shared H100.", "anneals by molecular dynamics, and relaxations with a learned potential, and not DFT, 4 runs (169 to 183 atoms): 47 to 75 s each on one shared H100.", "search for poses with the learned potential PET-MAD-S 1.6.0 and D3 (183 atoms): 1,843 s on 16 vCPUs (AMD EPYC).", "r²SCAN+rVV10 relaxation, with the learned potential PET-MAD choosing the steps, 18 runs (144 to 183 atoms): 25 to 233 s each on 16 vCPUs (AMD EPYC, Intel Xeon).", "r²SCAN+rVV10 single point, with a search for lower electronic states, 34 runs (144 to 183 atoms): 37 to 701 s each on 16 vCPUs (AMD EPYC, Intel Xeon).", "r²SCAN+rVV10 relaxation of a molecule in the DFT code, with the learned potential PET-MAD choosing the steps (39 atoms): 65 s on 16 vCPUs (AMD EPYC).", "r²SCAN+rVV10 single point of a molecule in the DFT code, with a search for lower electronic states (39 atoms): 84 s on 16 vCPUs (AMD EPYC).", "search for the step's paths with the learned potential PET-MAD and D3(BJ), 3 runs (183 atoms): 7,431 to 10,920 s each on 32 vCPUs (AMD EPYC).", "first guesses at the step's saddles with the learned potential PET-MAD and D3(BJ), 3 runs (183 atoms): 685 to 782 s each on 16 vCPUs (AMD EPYC, Intel Xeon).", "searches for saddles and their ends with a learned potential, and not DFT, 9 runs (183 atoms): 41 to 973 s each on one shared H100.", "turning groups about their bonds, with no energies, 3 runs: 3 to 7 s each on 4 vCPUs (AMD EPYC, Intel Xeon).", "checks of the proposed structures with the learned potential PET-MAD and D3(BJ), 3 runs (183 atoms): 351 to 878 s each on 8 vCPUs (AMD EPYC, Intel Xeon).", "r²SCAN+rVV10 search for saddles and their ends in the DFT code, with the learned potential PET-MAD choosing the steps, 3 runs (183 atoms): 3,430 to 6,933 s each on 32 vCPUs (AMD EPYC, Intel Xeon).", "search for the lowest product with the learned potential PET-MAD and D3(BJ) (183 atoms): 1,033 s on 16 vCPUs (AMD EPYC).", "r²SCAN+rVV10 relaxation of a molecule in the DFT code, with the learned potential PET-MAD choosing the steps (14 atoms): 41 s on 8 vCPUs (AMD EPYC).", "r²SCAN+rVV10 single point of a molecule in the DFT code, with a search for lower electronic states (14 atoms): 59 s on 8 vCPUs (AMD EPYC).", "r²SCAN+rVV10 search near a path's top in the DFT code, with the learned potential PET-MAD choosing the steps (183 atoms): 392 s on 16 vCPUs (Intel Xeon).", "rev-vdW-DF2 single point, with a search for lower electronic states, 6 runs (144 to 183 atoms): 32 to 526 s each on 16 vCPUs (AMD EPYC, Intel Xeon).", "optB88-vdW single point, with a search for lower electronic states, 6 runs (144 to 183 atoms): 30 to 445 s each on 16 vCPUs (AMD EPYC, Intel Xeon).", "HSE06-D3(BJ) single point, with a search for lower electronic states, 5 runs (169 to 183 atoms): 148 to 1,050 s each on 16 vCPUs (AMD EPYC, Intel Xeon).", "rev-vdW-DF2 single point of a molecule in the DFT code, with a search for lower electronic states (39 atoms): 52 s on 16 vCPUs (AMD EPYC).", "optB88-vdW single point of a molecule in the DFT code, with a search for lower electronic states (39 atoms): 57 s on 16 vCPUs (Intel Xeon).", "HSE06-D3(BJ) single point of a molecule in the DFT code, with a search for lower electronic states (39 atoms): 89 s on 16 vCPUs (AMD EPYC).", "rev-vdW-DF2 single point of a molecule in the DFT code, with a search for lower electronic states (14 atoms): 47 s on 8 vCPUs (Intel Xeon).", "optB88-vdW single point of a molecule in the DFT code, with a search for lower electronic states (14 atoms): 46 s on 8 vCPUs (Intel Xeon).", "HSE06-D3(BJ) single point of a molecule in the DFT code, with a search for lower electronic states (14 atoms): 60 s on 8 vCPUs (Intel Xeon).", "HSE06-D3(BJ) single point, with a search for lower electronic states (144 atoms): 22 s on one H200.", "r²SCAN+rVV10 search for saddles and their ends in the DFT code, with the learned potential PET-MAD choosing the steps, 4 runs (183 atoms): 2,362 to 7,513 s each on 16 vCPUs (AMD EPYC, Intel Xeon).", "ωB97M-V single point, with a search for lower electronic states, 2 runs (183 atoms): 585 to 1,267 s each on 16 vCPUs (AMD EPYC, Intel Xeon).", "rev-vdW-DF2 single points on 5 structures in the DFT code, with a search for lower electronic states (183 atoms): 274 s on 16 vCPUs (AMD EPYC).", "optB88-vdW single points on 5 structures in the DFT code, with a search for lower electronic states (183 atoms): 308 s on 16 vCPUs (Intel Xeon).", "HSE06-D3(BJ) single points on 5 structures in the DFT code, with a search for lower electronic states (183 atoms): 811 s on 16 vCPUs (AMD EPYC).", "rev-vdW-DF2 single points on 7 structures in the DFT code, with a search for lower electronic states (183 atoms): 306 s on 16 vCPUs (AMD EPYC).", "optB88-vdW single points on 7 structures in the DFT code, with a search for lower electronic states (183 atoms): 276 s on 16 vCPUs (AMD EPYC).", "HSE06-D3(BJ) single points on 7 structures in the DFT code, with a search for lower electronic states (183 atoms): 2,158 s on 16 vCPUs (Intel Xeon).", "r²SCAN+rVV10 force constants by finite differences in the DFT code, 28 runs (39 to 183 atoms): 190 to 1,581 s each on 16 vCPUs (AMD EPYC, Intel Xeon).", "ωB97M-V single point, with a search for lower electronic states (144 atoms): 22 s on one H200.", "ωB97M-V single point of a molecule in the DFT code, with a search for lower electronic states (39 atoms): 203 s on 16 vCPUs (AMD EPYC)."]}